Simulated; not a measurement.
{"formula": "KAg2Be2F7", "space_group": "R32", "property": "orbital make-up of the electronic states", "method": {"name": "r²SCAN, with Löwdin's projections of the states", "program": "our DFT code", "known_error": "In our tests on 61 crystals, our DFT code and VASP agreed within 0.05 eV on a centre and 1 point on a share nine times in ten, but another choice of orbitals often changes a share by 10 to 60% of itself, and typically moves a centre by 0.1 eV, or by 0.3 for an early metal's d and 0.7 for a metal's p."}, "notes": ["Our DFT code projects the states on free atoms' orbitals, made orthogonal by Löwdin's method, and our own script averages over energy, so counts and shares are approximate.", "A shell's centre is the mean energy of the middle 80% of its filled states, over all its element's atoms, and its marks are the means around their 10% and 90% points. Its count includes its share of the bonds, so a formally empty shell has one too.", "What a shell has below the lowest energy that is counted, as in the 2s bands of N, O and F, is left out, so its count can be short.", "Energies are from the valence-band top, and states are counted down to −12 eV, or −17 for K 3p. A shell may have gaps between its marks, so its centre is a mean and needn't be a level. Weight in a distant band can pull a mark far out, and the centre too.", "The shares of the highest filled and the lowest empty state are means over any states that are degenerate with them. Those within 0.3 eV can differ, since a flatter band nearby can outweigh that state.", "The remaining notes are on the crystal's structure and ground state.", "r²SCAN puts Cu's and Ag's filled d levels too high, so such a compound's gap is typically 1 to 2 eV too narrow, and can close."], "caution": "Some of these results are doubtful; see the notes after them.", "structure": {"cell": {"a": 5.045, "c": 22.971}, "sites": [["K", "3a", 0, 0, 0], ["Ag", "6c", 0, 0, 0.1751], ["Be", "6c", 0, 0, 0.4311], ["F", "3b", 0, 0, 0.5], ["F", "18f", 0.0009, 0.2969, 0.4171]], "relaxed_in": "r²SCAN", "starting_structure": "a calculated one from the Alexandria database"}, "values": {"filled_shells": {"K 3p": {"electrons_per_atom": 6.0, "centre_eV": -9.99, "lower_mark_eV": -10.0, "upper_mark_eV": -9.9}, "Ag 4d": {"electrons_per_atom": 9.9, "centre_eV": -0.78, "lower_mark_eV": -2.5, "upper_mark_eV": -0.1}, "F 2p": {"electrons_per_atom": 5.7, "centre_eV": -2.77, "lower_mark_eV": -4.7, "upper_mark_eV": -1.2}}, "shares_within_0.3_eV_of_the_valence_band_top_percent": {"Ag 4d": 80, "F 2p": 20, "the rest": 1}, "shares_within_0.3_eV_of_the_conduction_band_bottom_percent": {"F 2p": 12, "Ag 4d": 5, "the rest": 83}, "shares_of_the_highest_filled_state_percent": {"Ag 4d": 77, "F 2p": 23, "the rest": 1}, "shares_of_the_lowest_empty_state_percent": {"F 2p": 10, "Ag 4d": 5, "the rest": 85}}, "ground_state": {"method": "r²SCAN", "program": "our DFT code", "energy_above_hull_meV_per_atom": 56, "magnetic_order": "none"}, "notes_on_the_results": {"notes": ["The highest energy at which K 3p holds most of the states is −9.90 eV, and the next band begins 3.65 eV above that.", "The rest of the states lies in shells that aren't named, such as most elements' outer s, or in no orbital, as between the atoms. At the conduction-band bottom it is so large that the named shells are a poor description. Most metals' empty p shells aren't projected on, so their neighbours' counts and shares take in part of that weight."]}, "run_times": {"this_property": ["Our DFT code, r²SCAN single point with density of states (12 atoms, 6×6×6 k-mesh, 13×13×13 k-mesh for the density of states): 33 s on 16 vCPUs (Intel Xeon)."]}}